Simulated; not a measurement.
{"formula": "Ga2Cr4O9", "space_group": "P-3c1", "property": "altermagnetism and spin splitting", "method": {"name": "r²SCAN+U (U = 1 eV on Cr)", "program": "dft", "known_error": "Its classing of a given order agreed with a second analysis for all 137 antiferromagnets in our tests, so it is as sure as the calculated order and structure."}, "notes": ["The remaining notes are on the crystal's structure and ground state.", "In our tests on oxides, the gap in r²SCAN with a U missed measured ones by 0.5 eV on average, and was about as often too wide as too narrow.", "r²SCAN+U can choose the wrong magnetic order, or give one to a crystal that really has none."], "values": {"is_altermagnet": false, "largest_spin_moment_within_a_sphere_μB": 2.44, "best_other_order_less_best_altermagnet_meV_per_magnetic_atom": -14}, "structure": {"cell": {"a": 4.985, "c": 13.543}, "sites": [["Ga", "4c", 0, 0, 0.1478], ["Cr", "4d", "1/3", "2/3", 0.0139], ["Cr", "4d", "1/3", "2/3", 0.3167], ["O", "6f", 0.3031, 0, 0.25], ["O", "12g", 0.0284, 0.3601, 0.9165]], "relaxed_in": "r²SCAN+U (U = 1 eV on Cr)", "starting_structure": "a calculated one from the Alexandria database"}, "ground_state": {"method": "r²SCAN+U", "program": "dft", "energy_above_hull_meV_per_atom": 17, "magnetic_order": "antiferromagnetic"}, "notes_on_the_results": {"notes": ["In the calculated order, spins are opposed in all of the Cr1–Cr2 pairs at 2.67 Å and in all of the Cr1–Cr1 pairs at 2.90 Å. An element's sites are numbered as they come in the structure. The real crystal's pattern can be another.", "It isn't an altermagnet, since an inversion takes one spin's atoms to the other's, which makes the two spins' bands the same at every k-point. Of the orders that were searched, the best altermagnet lies 14 meV per Cr higher. That compares the best order of each sort on the structure and k-points of the search's rougher runs, and so leaves out what each gains by relaxing."]}}